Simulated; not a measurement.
{"formula": "BaIr2B2", "space_group": "I4/mmm", "property": "shifts of the vibrations at Γ with pressure", "method": {"name": "harmonic modes at Γ, from force constants by perturbation theory in r²SCAN, in cells with 2% less and more volume, with the shape and atoms relaxed", "program": "The DFT code, with our own scripts for the modes and their slopes", "known_error": "In our only test on a metal, Sb, the slope was nearly twice the measured one, while in 14 insulators without moments, half of 62 measured slopes, all under 10 cm⁻¹ per GPa, were met within 0.4."}, "notes": ["A Grüneisen parameter is −d ln ν/d ln V, and a slope is that times the frequency over the bulk modulus, both at zero pressure and 0 K.", "In our tests, two codes' Grüneisen parameters differed by up to 0.15 for lines above 170 cm⁻¹, and mostly by up to 0.4 for those from 90 to 150, and none under 90 was compared. For a line near 90 cm⁻¹ that pressure softens fast, they were −5.9 and −4.4.", "In our tests on 20 non-magnetic metals in r²SCAN, 1.5 times the k-points along each axis changed the highest line's Grüneisen parameter by 3% or less in 18, and by 10 and 14% in the other two.", "The k-points can move a metal's low modes far: in our tests a denser mesh raised one by half in one metal, and made a large imaginary one real in another.", "The values leave out spin–orbit coupling."], "caution": "Some of these results are doubtful; see the notes after them.", "structure": {"cell": {"a": 3.936, "c": 11.466}, "sites": [["Ba", "2a", 0, 0, 0], ["Ir", "4d", 0, 0.5, 0.25], ["B", "4e", 0, 0, 0.3174]], "relaxed_in": "r²SCAN", "starting_structure": "a calculated one from the Materials Project"}, "values": {"highest_mode_slope_cm-1_per_GPa": 4.1, "highest_mode_gruneisen_parameter": 0.69, "least_gruneisen_parameter_of_modes_from_50_cm-1": 0.69, "modes": [{"frequency_cm-1": 76, "symmetry": "Eu", "allowed_in": "infrared", "gruneisen_parameter": 2.5, "slope_cm-1_per_GPa": 2.0, "kinetic_energy_and_motion": "Ba 75%, Ir 25%"}, {"frequency_cm-1": 115, "symmetry": "A2u", "allowed_in": "infrared", "gruneisen_parameter": 3.2, "slope_cm-1_per_GPa": 3.8, "kinetic_energy_and_motion": "Ba 75%, Ir 25%"}, {"frequency_cm-1": 121, "symmetry": "B1g", "allowed_in": "Raman", "gruneisen_parameter": 0.8, "slope_cm-1_per_GPa": 0.9, "kinetic_energy_and_motion": "Ir 100%"}, {"frequency_cm-1": 204, "symmetry": "Eg", "allowed_in": "Raman", "gruneisen_parameter": 0.79, "slope_cm-1_per_GPa": 1.6, "kinetic_energy_and_motion": "Ir 98%"}, {"frequency_cm-1": 384, "symmetry": "A2u", "allowed_in": "infrared", "gruneisen_parameter": 1.4, "slope_cm-1_per_GPa": 5.5, "kinetic_energy_and_motion": "B 96%"}, {"frequency_cm-1": 509, "symmetry": "Eu", "allowed_in": "infrared", "gruneisen_parameter": 0.99, "slope_cm-1_per_GPa": 5.1, "kinetic_energy_and_motion": "B 95%; stretches Ir–B"}, {"frequency_cm-1": 559, "symmetry": "A1g", "allowed_in": "Raman", "gruneisen_parameter": 0.97, "slope_cm-1_per_GPa": 5.6, "kinetic_energy_and_motion": "B 100%"}, {"frequency_cm-1": 583, "symmetry": "Eg", "allowed_in": "Raman", "gruneisen_parameter": 0.69, "slope_cm-1_per_GPa": 4.1, "kinetic_energy_and_motion": "B 98%; stretches Ir–B"}], "bulk_modulus_GPa": 98, "percent_change_of_axes_for_1_percent_of_volume": {"a": 0.19, "c": 0.62}}, "ground_state": {"method": "r²SCAN", "program": "dft", "energy_above_hull_meV_per_atom": 0, "magnetic_order": "none"}, "notes_on_the_results": {"notes": ["If it's really a metal, free electrons largely hide the infrared lines.", "A separate calculation of its harmonic spectrum, by frozen waves, found no imaginary mode at its own wavevectors."]}, "run_times": {"this_property": ["r²SCAN relaxation in a fixed cell, 5 runs (5 atoms, 972 k-points): from 10 s (1 step) to 17 s (3 steps) on 4 vCPUs (AMD EPYC), summing to 64 s.", "r²SCAN DFPT Γ-point phonons with their ground state, 3 runs (5 atoms, 972 k-points): 85 to 97 s each on 16 vCPUs (AMD EPYC), summing to 4.5 min.", "Together these used 76 vCPU-minutes."]}}